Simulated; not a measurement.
{"material": "amorphous Al₈₀Hf₂₀ oxynitride with 50% N", "nominal_atomic_percent": {"Al": 35.09, "Hf": 8.77, "N": 28.07, "O": 28.07}, "how_its_cells_were_made": "The learned potential PET-MAD-S 1.6 cooled 6 melts of about 99 atoms (starting temperature 4000 to 4400 K) at 88 to 280 K/ps, with its pressure corrected to DFT's, to 45% of their starting temperature, and then to 300 K in a few ps. VASP, in r²SCAN+rVV10 without spin, then relaxed each glass's atoms and volume at 0 K. Springs kept the hot anions from pairing. So fast a quench leaves more disorder than a real glass has, and the composition may really crystallise or unmix.", "cell": "Number 4 of 6. One cell's values scatter about the glass's.", "atoms_in_the_cell": {"Al": 35, "Hf": 8, "N": 27, "O": 28}, "structure": {"method": "A learned potential's quench, last relaxed in r²SCAN+rVV10 by our DFT code.", "cubic_cell_side_angstrom": 10.297, "positions_angstrom": {"Al": [[1.55, 1.74, 5.77], [9.8, 9.43, 10.14], [0.39, 4.75, 0.98], [4.84, 1.6, 9.07], [6.66, 3.14, 7.7], [7.61, 0.71, 0.21], [8.61, 5.24, 9.37], [7.05, 3.34, 3.82], [0.3, 9.64, 7.0], [2.99, 9.29, 3.12], [10.22, 10.06, 2.95], [7.61, 3.57, 0.65], [4.61, 9.91, 1.09], [3.21, 6.86, 0.95], [5.39, 1.63, 5.91], [9.67, 5.4, 3.73], [5.28, 5.72, 6.17], [3.23, 3.88, 0.43], [5.51, 5.2, 1.92], [8.74, 1.24, 5.5], [0.56, 6.87, 6.09], [9.9, 2.53, 3.42], [3.41, 3.79, 7.14], [3.16, 6.74, 8.14], [5.17, 5.28, 9.19], [0.4, 1.82, 0.64], [1.43, 4.23, 8.81], [8.08, 5.31, 6.13], [0.78, 7.06, 9.19], [0.2, 3.96, 6.14], [0.64, 7.38, 2.19], [2.7, 9.5, 5.79], [7.6, 0.45, 7.72], [2.35, 1.7, 3.17], [7.65, 0.13, 2.83]], "Hf": [[5.15, 8.48, 6.49], [5.0, 2.12, 2.18], [5.19, 7.55, 3.44], [7.99, 8.25, 4.96], [2.63, 4.78, 3.84], [8.26, 8.09, 8.14], [8.15, 7.64, 1.51], [2.46, 9.58, 9.01]], "N": [[4.37, 5.44, 0.57], [8.9, 9.78, 1.56], [6.92, 4.26, 9.25], [9.3, 7.07, 3.1], [0.03, 8.57, 8.44], [0.64, 1.42, 2.45], [6.18, 7.05, 5.24], [8.12, 9.75, 9.31], [1.4, 3.3, 0.15], [3.62, 0.61, 2.43], [6.27, 0.6, 1.51], [3.76, 8.44, 4.63], [4.74, 2.57, 7.44], [8.95, 6.97, 6.32], [0.76, 5.36, 4.99], [6.48, 3.69, 2.1], [3.25, 4.72, 8.72], [4.17, 10.29, 9.63], [1.76, 5.96, 1.95], [10.19, 2.38, 5.24], [7.19, 1.79, 6.41], [7.09, 9.15, 6.74], [0.16, 5.38, 9.42], [8.91, 10.04, 4.33], [2.49, 7.61, 9.7], [4.02, 8.31, 1.82], [5.01, 6.63, 7.8]], "O": [[2.46, 2.86, 4.63], [3.73, 4.91, 5.76], [4.46, 5.61, 3.34], [6.89, 8.78, 3.17], [9.13, 4.35, 7.19], [3.19, 8.56, 7.34], [0.86, 0.31, 10.07], [3.17, 3.37, 2.33], [4.5, 0.13, 6.09], [9.31, 0.47, 7.04], [1.27, 8.9, 2.77], [6.66, 1.49, 8.99], [10.18, 7.74, 0.59], [0.99, 8.58, 5.76], [7.89, 6.88, 9.66], [8.16, 2.0, 3.45], [1.54, 6.41, 7.46], [8.76, 2.14, 0.43], [6.53, 4.55, 6.5], [1.6, 3.3, 7.15], [2.06, 0.43, 4.58], [4.48, 2.62, 0.19], [5.54, 2.44, 4.27], [8.79, 4.87, 0.87], [10.29, 4.09, 2.71], [6.53, 6.6, 1.99], [1.77, 0.41, 7.08], [8.18, 4.63, 4.45]]}}, "density": {"method": "The volume that VASP's r²SCAN+rVV10 gave after the learned potential's quench.", "known_error": "It was 4% from the measured density (root mean square) in 45 oxide glasses and dense films.", "g_per_cm3": 4.86}, "thermal_conductivity": {"method": "Calculated by the harmonic theory of Allen and Feldman, in r²SCAN+rVV10 without spin, by our plane-wave PAW DFT code. That relaxed the cell's atoms again at its volume, to 0.003 eV/Å, and found its force constants by perturbation theory, at 500 eV and Γ. They were interpolated to 4×4×4 wavevectors, with the long-ranged forces of the Born charges. A mode's diffusivity sums its couplings to the others by the heat flux, and we gave that sum's delta function a Gaussian's standard deviation of 1.5 meV, which is four spacings of the lower half of the modes. The modes have Bose–Einstein statistics, and the structure is frozen at every temperature. Anharmonicity, the long free paths of sound waves, any electrons' heat and a film's interfaces are left out.", "known_error": "It usually reads low, and it failed its check on films. For about 55 bulk oxide glasses at room temperature, it gave a median 0.8 of the measured value, and 0.65 to 1.1 for eight in ten. About a quarter of those were measured as diffusivities, which we multiplied by our own heat capacities. For 19 oxide and nitride films the median was 0.8 too, but that range was 0.5 to 1.6, and it predicted the changes between one laboratory's films no better than assuming none. In–Zn and In–Ga–Zn oxides read 0.45 to 0.75, and no oxide of Hf or Zr could be checked. Other temperatures are nearly unchecked, and the cold values can be much lower still, as Si₃N₄'s was at 100 K.", "at_300_k_w_per_m_k": 1.06, "along_x_y_and_z_at_300_k_w_per_m_k": [1.03, 1.04, 1.11], "by_temperature_w_per_m_k": {"100 K": 0.37, "150 K": 0.606, "200 K": 0.8, "250 K": 0.948, "300 K": 1.06, "400 K": 1.2, "500 K": 1.28, "600 K": 1.34}}, "dielectric_response": {"method": "Perturbation theory in r²SCAN+rVV10 by our DFT code, on a shifted 2×2×2 mesh, with the ions' part from the harmonic modes at Γ. One soft mode can dominate that part in a cell.", "known_error": "These weren't themselves checked against measurements. In 356 oxide cells both constants were a median 2% above those of a method in VASP, whose static constant erred by about 25% against measured oxides. That one was 1.6 to 1.8 times too high for five of nine films with much La or Zr, and only 0.4 to 0.6 of the four highest measured constants, those of Nb₂O₅, SrTa₂O₆, LaLuO₃ and a bismuth borate.", "electronic_dielectric_constant": 4.1, "static_dielectric_constant": 12.1, "mean_born_charges_e": {"Al": 2.77, "Hf": 4.42, "N": -2.58, "O": -2.23}}, "notes_on_the_results": {"remarks": ["1 of the 6 melts showed Bragg peaks at first, and ended amorphous only when cooled again, faster."]}, "run_times": ["r²SCAN+rVV10 relaxation, perturbation theory with a field and Allen–Feldman sums in our DFT code (98 atoms): 512 s on 16 vCPUs (AMD EPYC)."]}